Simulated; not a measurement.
{"formula": "DyCd", "space_group": "Pm-3m", "property": "Bader charges", "method": {"name": "r²SCAN, with Bader's analysis of the density", "program": "our DFT code", "known_error": "In our tests on ten compounds of lanthanides with 4f in the core, our DFT code's charge on the lanthanide was 0.03 to 0.08 e higher than VASP's, and no other element's differed by more."}, "notes": ["A Bader charge is not an oxidation state: in a salt it's usually smaller, and in an alloy it also counts how the atoms share the space.", "Our own script averages the atoms' charges, and gives any maximum of the density on a bond between two like atoms of a non-metal or metalloid to those atoms.", "Electrons between the atoms, as in an electride, count as an atom's unless the density has a maximum there.", "The remaining notes are on the crystal's structure and ground state.", "Dy is calculated as trivalent, with its 4f electrons held in the core, so their moment and levels are left out. Its PAW file is pslibrary's, regenerated with an added f projector that was set by agreement with VASP."], "values": {"mean_charges_e": {"Dy": 1.37, "Cd": -1.37}, "mean_basin_volumes_Å3": {"Dy": 19.9, "Cd": 31.6}}, "structure": {"cell": {"a": 3.72}, "sites": [["Dy", "1a", 0, 0, 0], ["Cd", "1b", 0.5, 0.5, 0.5]], "relaxed_in": "r²SCAN", "starting_structure": "a calculated one from the Materials Project"}, "ground_state": {"method": "r²SCAN", "program": "our DFT code", "energy_above_hull_meV_per_atom": 0, "magnetic_order_without_4f_moments": "none"}, "run_times": {"this_property": ["Our DFT code, r²SCAN single point with Bader charges (2 atoms, 4,394 k-points): 6 s on 4 vCPUs (AMD EPYC)."]}}